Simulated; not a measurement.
{"material": "amorphous Ho₀.₉Hf₀.₁O₁.₅₅ on GaN", "family": "amorphous insulators on GaN and silicon carbide", "design": {"channel": "GaN", "host": "Ho", "guest": "Hf", "share": 0.1, "nitrogen": 0}, "what": "one periodic stack of partly crystallised Ho₀.₉Hf₀.₁O₁.₅₅ and GaN(0001), with two interfaces", "formula": "Ga120Hf4Ho36H18N120O71", "method": "Quenched from the melt with the learned potential PET-MAD, and partly relaxed in r²SCAN (our DFT code) with the channel's inner planes held. The barriers use this stack's line-up, HSE06 edges for the channel, and dielectric-dependent PBE0 edges for the vibrating glass. The channel is two mirrored halves, whose backs are capped with hydrogen and face each other across a gap.", "check_against_measurements": {"summary": "Barriers for holes were compared with 18 photoemission values from three groups, mostly of simple oxides on GaN. A change of insulator within one group's values was 0.63 eV off, against 1.03 eV for predicting no change, but among the metal oxides alone it was hardly better than predicting no change. Barriers for electrons failed the same check (1.6 eV off, no better than no change), and oxynitrides, the interface's own dipole and the other properties are unchecked.", "properties": {"barrier for holes": {"bar": "missed, with an error in a change of 0.63 eV, where 0.5 was allowed and predicting no change gives 1.03", "least_change_taken_as_resolved": "0.65 eV"}}, "failed": {"barrier for electrons": "an error in a change of 1.63 eV, against a bar of 0.50 and 1.60 for predicting no change"}}, "known_limit": "Against 12 measured cases on GaN and SiC, ten of this method's conduction edges were within about 0.8 eV, as often high as low. MgO's was about 3 eV too low, and that of an oxide of Al and Ti 1.5 eV too high. So a change in the barrier for electrons between insulators was no better than predicting none. Where our DFT code holds a lanthanide's 4f shell in the core, it uses pslibrary's PAW files with an added f projector. That projector was set by agreement with VASP, so a repeat in VASP isn't wholly independent.", "caveats": ["The learned potential treated Ho as Y. DFT has Ho with its 4f shell in the core, so the edges leave out any 4f levels.", "By our own rule, a cell is partly crystallised if its cations' strongest Bragg peak is over half a perfect crystal's. Glassy ones have 0.15 to 0.4 of it, and some lie between.", "The hybrid's gaps of these glasses can miss those of real films by about 2 eV either way. Silica's is 9.9 eV against a measured 8.9 (Afanas'ev and Stesmans, 2000), and MgO's barriers on GaN are 2.3 eV for holes and 0.1 for electrons, against a measured 1.2 and 2.8 (Supardan and colleagues, 2019)."], "quench_ps": 13.8, "partly_crystallised": true, "strongest_bragg_peak_of_the_cations": 0.532, "barriers_ev": {"electrons": 1.151, "holes": 1.266}, "r2scan_gap_at_one_k_point_ev": 2.411, "largest_force_left_ev_angstrom": 0.039, "structure_from_learned_potential": {"lattice_angstrom": [[9.567, 5.524, 0.0], [-9.567, 5.524, 0.0], [0.0, 0.0, 45.627]], "sites_fractional": [["Ga", 0.9998, 0.497, 0.6155], ["Ga", 0.1504, 0.8248, 0.6164], ["Ga", 0.0013, 0.0128, 0.6153], ["Ga", 0.1632, 0.339, 0.6148], ["Ga", 0.3313, 0.6685, 0.6143], ["Ga", 0.3342, 0.1659, 0.6144], ["Ga", 0.4888, 0.4951, 0.6147], ["Ga", 0.6683, 0.8363, 0.6127], ["Ga", 0.4921, 0.9955, 0.6167], ["Ga", 0.6663, 0.3368, 0.6171], ["Ga", 0.8238, 0.6645, 0.6148], ["Ga", 0.8235, 0.1639, 0.6135], ["N", 0.1625, 0.6664, 0.6013], ["N", 0.3231, 0.9917, 0.6022], ["N", 0.1703, 0.1742, 0.6012], ["N", 0.3278, 0.502, 0.6], ["N", 0.4982, 0.8347, 0.601], ["N", 0.5001, 0.3333, 0.601], ["N", 0.6578, 0.6621, 0.6006], ["N", 0.8334, 0.0038, 0.5994], ["N", 0.6557, 0.1654, 0.6014], ["N", 0.8342, 0.5016, 0.6019], ["N", 0.9913, 0.8364, 0.602], ["N", 0.994, 0.3309, 0.6006], ["Ga", 0.166, 0.6668, 0.5583], ["Ga", 0.332, 0.9984, 0.5587], ["Ga", 0.1674, 0.1679, 0.5582], ["Ga", 0.3327, 0.5001, 0.5577], ["Ga", 0.4997, 0.8339, 0.5581], ["Ga", 0.5006, 0.3333, 0.5583], ["Ga", 0.6655, 0.6657, 0.5579], ["Ga", 0.834, 0.0008, 0.5574], ["Ga", 0.6646, 0.1667, 0.5585], ["Ga", 0.8333, 0.4997, 0.5586], ["Ga", 0.9991, 0.834, 0.5586], ["Ga", 0.9995, 0.3332, 0.5579], ["N", 0.0, 0.5, 0.544], ["N", 0.1667, 0.8333, 0.544], ["N", 0.0, 0.0, 0.544], ["N", 0.1667, 0.3333, 0.544], ["N", 0.3333, 0.6667, 0.544], ["N", 0.3333, 0.1667, 0.544], ["N", 0.5, 0.5, 0.544], ["N", 0.6667, 0.8333, 0.544], ["N", 0.5, 0.0, 0.544], ["N", 0.6667, 0.3333, 0.544], ["N", 0.8333, 0.6667, 0.544], ["N", 0.8333, 0.1667, 0.544], ["Ga", 0.0, 0.5, 0.5011], ["Ga", 0.1667, 0.8333, 0.5011], ["Ga", 0.0, 0.0, 0.5011], ["Ga", 0.1667, 0.3333, 0.5011], ["Ga", 0.3333, 0.6667, 0.5011], ["Ga", 0.3333, 0.1667, 0.5011], ["Ga", 0.5, 0.5, 0.5011], ["Ga", 0.6667, 0.8333, 0.5011], ["Ga", 0.5, 0.0, 0.5011], ["Ga", 0.6667, 0.3333, 0.5011], ["Ga", 0.8333, 0.6667, 0.5011], ["Ga", 0.8333, 0.1667, 0.5011], ["N", 0.1667, 0.6667, 0.4871], ["N", 0.3333, 1.0, 0.4871], ["N", 0.1667, 0.1667, 0.4871], ["N", 0.3333, 0.5, 0.4871], ["N", 0.5, 0.8333, 0.4871], ["N", 0.5, 0.3333, 0.4871], ["N", 0.6667, 0.6667, 0.4871], ["N", 0.8333, 1.0, 0.4871], ["N", 0.6667, 0.1667, 0.4871], ["N", 0.8333, 0.5, 0.4871], ["N", 0.0, 0.8333, 0.4871], ["N", 1.0, 0.3333, 0.4871], ["Ga", 0.1667, 0.6667, 0.4442], ["Ga", 0.3333, 1.0, 0.4442], ["Ga", 0.1667, 0.1667, 0.4442], ["Ga", 0.3333, 0.5, 0.4442], ["Ga", 0.5, 0.8333, 0.4442], ["Ga", 0.5, 0.3333, 0.4442], ["Ga", 0.6667, 0.6667, 0.4442], ["Ga", 0.8333, 1.0, 0.4442], ["Ga", 0.6667, 0.1667, 0.4442], ["Ga", 0.8333, 0.5, 0.4442], ["Ga", 0.0, 0.8333, 0.4442], ["Ga", 1.0, 0.3333, 0.4442], ["N", 0.0, 0.5, 0.4301], ["N", 0.1667, 0.8333, 0.4301], ["N", 0.0, 0.0, 0.4301], ["N", 0.1667, 0.3333, 0.4301], ["N", 0.3333, 0.6667, 0.4301], ["N", 0.3333, 0.1667, 0.4301], ["N", 0.5, 0.5, 0.4301], ["N", 0.6667, 0.8333, 0.4301], ["N", 0.5, 0.0, 0.4301], ["N", 0.6667, 0.3333, 0.4301], ["N", 0.8333, 0.6667, 0.4301], ["N", 0.8333, 0.1667, 0.4301], ["Ga", 0.0, 0.5, 0.3872], ["Ga", 0.1667, 0.8333, 0.3872], ["Ga", 0.0, 0.0, 0.3872], ["Ga", 0.1667, 0.3333, 0.3872], ["Ga", 0.3333, 0.6667, 0.3872], ["Ga", 0.3333, 0.1667, 0.3872], ["Ga", 0.5, 0.5, 0.3872], ["Ga", 0.6667, 0.8333, 0.3872], ["Ga", 0.5, 0.0, 0.3872], ["Ga", 0.6667, 0.3333, 0.3872], ["Ga", 0.8333, 0.6667, 0.3872], ["Ga", 0.8333, 0.1667, 0.3872], ["N", 0.1667, 0.6667, 0.3732], ["N", 0.3333, 1.0, 0.3732], ["N", 0.1667, 0.1667, 0.3732], ["N", 0.3333, 0.5, 0.3732], ["N", 0.5, 0.8333, 0.3732], ["N", 0.5, 0.3333, 0.3732], ["N", 0.6667, 0.6667, 0.3732], ["N", 0.8333, 1.0, 0.3732], ["N", 0.6667, 0.1667, 0.3732], ["N", 0.8333, 0.5, 0.3732], ["N", 0.0, 0.8333, 0.3732], ["N", 1.0, 0.3333, 0.3732], ["H", 0.3333, 1.0, 0.3509], ["H", 0.1667, 0.1667, 0.3509], ["H", 0.3333, 0.5, 0.3509], ["H", 0.5, 0.8333, 0.3509], ["H", 0.6667, 0.6667, 0.3509], ["H", 0.6667, 0.1667, 0.3509], ["H", 0.8333, 0.5, 0.3509], ["H", 0.0, 0.8333, 0.3509], ["H", 1.0, 0.3333, 0.3509], ["Ga", 0.0017, 0.4991, 0.9992], ["Ga", 0.1679, 0.8292, 0.9989], ["Ga", 0.0042, 0.0006, 0.0085], ["Ga", 0.1712, 0.3347, 0.9998], ["Ga", 0.3299, 0.6627, 0.0011], ["Ga", 0.3364, 0.1674, 0.9995], ["Ga", 0.5032, 0.5101, 0.9983], ["Ga", 0.6758, 0.8354, 0.0002], ["Ga", 0.4997, 0.9953, 0.9988], ["Ga", 0.6672, 0.3354, 0.9987], ["Ga", 0.8328, 0.666, 0.998], ["Ga", 0.8394, 0.1683, 0.9989], ["N", 0.1646, 0.6646, 0.0146], ["N", 0.3338, 0.9983, 0.0134], ["N", 0.1708, 0.1681, 0.0148], ["N", 0.3343, 0.4993, 0.0146], ["N", 0.5032, 0.8307, 0.0135], ["N", 0.5014, 0.338, 0.0129], ["N", 0.6708, 0.6688, 0.0144], ["N", 0.838, 0.0038, 0.0149], ["N", 0.6691, 0.1659, 0.0124], ["N", 0.8355, 0.4993, 0.0134], ["N", 0.0026, 0.8323, 0.0138], ["N", 0.0025, 0.3338, 0.0138], ["Ga", 0.166, 0.6659, 0.057], ["Ga", 0.3335, 0.9996, 0.0563], ["Ga", 0.1694, 0.1691, 0.0579], ["Ga", 0.3341, 0.5001, 0.0569], ["Ga", 0.5003, 0.833, 0.0564], ["Ga", 0.5009, 0.3349, 0.056], ["Ga", 0.667, 0.6663, 0.0566], ["Ga", 0.8319, 0.0006, 0.058], ["Ga", 0.6668, 0.1669, 0.0559], ["Ga", 0.8337, 0.4996, 0.0561], ["Ga", 0.0001, 0.8304, 0.0574], ["Ga", 0.0003, 0.3338, 0.0565], ["N", 0.0, 0.5, 0.0709], ["N", 0.1667, 0.8333, 0.0709], ["N", 0.0, 0.0, 0.0709], ["N", 0.1667, 0.3333, 0.0709], ["N", 0.3333, 0.6667, 0.0709], ["N", 0.3333, 0.1667, 0.0709], ["N", 0.5, 0.5, 0.0709], ["N", 0.6667, 0.8333, 0.0709], ["N", 0.5, 0.0, 0.0709], ["N", 0.6667, 0.3333, 0.0709], ["N", 0.8333, 0.6667, 0.0709], ["N", 0.8333, 0.1667, 0.0709], ["Ga", 0.0, 0.5, 0.1138], ["Ga", 0.1667, 0.8333, 0.1138], ["Ga", 0.0, 0.0, 0.1138], ["Ga", 0.1667, 0.3333, 0.1138], ["Ga", 0.3333, 0.6667, 0.1138], ["Ga", 0.3333, 0.1667, 0.1138], ["Ga", 0.5, 0.5, 0.1138], ["Ga", 0.6667, 0.8333, 0.1138], ["Ga", 0.5, 0.0, 0.1138], ["Ga", 0.6667, 0.3333, 0.1138], ["Ga", 0.8333, 0.6667, 0.1138], ["Ga", 0.8333, 0.1667, 0.1138], ["N", 0.1667, 0.6667, 0.1279], ["N", 0.3333, 1.0, 0.1279], ["N", 0.1667, 0.1667, 0.1279], ["N", 0.3333, 0.5, 0.1279], ["N", 0.5, 0.8333, 0.1279], ["N", 0.5, 0.3333, 0.1279], ["N", 0.6667, 0.6667, 0.1279], ["N", 0.8333, 1.0, 0.1279], ["N", 0.6667, 0.1667, 0.1279], ["N", 0.8333, 0.5, 0.1279], ["N", 0.0, 0.8333, 0.1279], ["N", 1.0, 0.3333, 0.1279], ["Ga", 0.1667, 0.6667, 0.1708], ["Ga", 0.3333, 1.0, 0.1708], ["Ga", 0.1667, 0.1667, 0.1708], ["Ga", 0.3333, 0.5, 0.1708], ["Ga", 0.5, 0.8333, 0.1708], ["Ga", 0.5, 0.3333, 0.1708], ["Ga", 0.6667, 0.6667, 0.1708], ["Ga", 0.8333, 1.0, 0.1708], ["Ga", 0.6667, 0.1667, 0.1708], ["Ga", 0.8333, 0.5, 0.1708], ["Ga", 0.0, 0.8333, 0.1708], ["Ga", 1.0, 0.3333, 0.1708], ["N", 0.0, 0.5, 0.1848], ["N", 0.1667, 0.8333, 0.1848], ["N", 0.0, 0.0, 0.1848], ["N", 0.1667, 0.3333, 0.1848], ["N", 0.3333, 0.6667, 0.1848], ["N", 0.3333, 0.1667, 0.1848], ["N", 0.5, 0.5, 0.1848], ["N", 0.6667, 0.8333, 0.1848], ["N", 0.5, 0.0, 0.1848], ["N", 0.6667, 0.3333, 0.1848], ["N", 0.8333, 0.6667, 0.1848], ["N", 0.8333, 0.1667, 0.1848], ["Ga", 0.0, 0.5, 0.2277], ["Ga", 0.1667, 0.8333, 0.2277], ["Ga", 0.0, 0.0, 0.2277], ["Ga", 0.1667, 0.3333, 0.2277], ["Ga", 0.3333, 0.6667, 0.2277], ["Ga", 0.3333, 0.1667, 0.2277], ["Ga", 0.5, 0.5, 0.2277], ["Ga", 0.6667, 0.8333, 0.2277], ["Ga", 0.5, 0.0, 0.2277], ["Ga", 0.6667, 0.3333, 0.2277], ["Ga", 0.8333, 0.6667, 0.2277], ["Ga", 0.8333, 0.1667, 0.2277], ["N", 0.1667, 0.6667, 0.2417], ["N", 0.3333, 1.0, 0.2417], ["N", 0.1667, 0.1667, 0.2417], ["N", 0.3333, 0.5, 0.2417], ["N", 0.5, 0.8333, 0.2417], ["N", 0.5, 0.3333, 0.2417], ["N", 0.6667, 0.6667, 0.2417], ["N", 0.8333, 1.0, 0.2417], ["N", 0.6667, 0.1667, 0.2417], ["N", 0.8333, 0.5, 0.2417], ["N", 0.0, 0.8333, 0.2417], ["N", 1.0, 0.3333, 0.2417], ["H", 0.3333, 1.0, 0.2641], ["H", 0.1667, 0.1667, 0.2641], ["H", 0.3333, 0.5, 0.2641], ["H", 0.5, 0.8333, 0.2641], ["H", 0.6667, 0.6667, 0.2641], ["H", 0.6667, 0.1667, 0.2641], ["H", 0.8333, 0.5, 0.2641], ["H", 0.0, 0.8333, 0.2641], ["H", 1.0, 0.3333, 0.2641], ["O", 0.3048, 0.9165, 0.7245], ["O", 0.6601, 0.9735, 0.9076], ["Ho", 0.8489, 0.5459, 0.8138], ["Ho", 0.6437, 0.1646, 0.6829], ["O", 0.1741, 0.0912, 0.7111], ["Ho", 0.1918, 0.6488, 0.8134], ["O", 0.1623, 0.3188, 0.9603], ["Ho", 0.6686, 0.1554, 0.8114], ["O", 0.8433, 0.6951, 0.842], ["O", 0.4985, 0.1912, 0.7802], ["O", 0.4042, 0.7231, 0.8367], ["Ho", 0.5264, 0.794, 0.6824], ["O", 0.1086, 0.7988, 0.6576], ["O", 0.0799, 0.5942, 0.714], ["O", 0.9982, 0.1694, 0.7599], ["O", 0.8395, 0.6653, 0.9592], ["O", 0.0226, 0.4983, 0.6567], ["O", 0.6817, 0.3574, 0.658], ["O", 0.5389, 0.0708, 0.8504], ["Ho", 0.0323, 0.8028, 0.8719], ["O", 0.1705, 0.4624, 0.7809], ["O", 0.6621, 0.3367, 0.958], ["O", 0.4147, 0.3781, 0.7164], ["O", 0.1619, 0.3544, 0.8476], ["O", 0.5199, 0.6946, 0.893], ["Ho", 0.7679, 0.0642, 0.7481], ["O", 0.9496, 0.8047, 0.7216], ["Ho", 0.0033, 0.41, 0.7495], ["Ho", 0.3475, 0.1572, 0.7435], ["Ho", 0.3064, 0.9953, 0.9315], ["O", 0.501, 0.5394, 0.9586], ["O", 0.4967, 0.1602, 0.911], ["O", 0.8588, 0.168, 0.9578], ["Ho", 0.4325, 0.837, 0.7486], ["O", 0.4448, 0.4576, 0.6539], ["O", 0.3348, 0.6689, 0.6552], ["O", 0.0108, 0.052, 0.6554], ["Ho", 0.8604, 0.8564, 0.6779], ["Ho", 0.486, 0.8854, 0.8741], ["O", 0.0032, 0.5218, 0.8398], ["O", 0.5293, 0.2154, 0.7146], ["Ho", 0.075, 0.2311, 0.806], ["Ho", 0.6842, 0.6455, 0.8753], ["O", 0.1793, 0.8259, 0.8364], ["Ho", 0.9584, 0.2023, 0.6827], ["Hf", 0.0301, 0.3255, 0.9334], ["O", 0.6931, 0.8532, 0.6522], ["O", 0.0106, 0.491, 0.9572], ["Ho", 0.51, 0.7601, 0.9385], ["Ho", 0.4728, 0.3601, 0.9343], ["Ho", 0.3451, 0.5206, 0.8699], ["Ho", 0.8473, 0.9732, 0.9228], ["Ho", 0.539, 0.2621, 0.8695], ["Ho", 0.6675, 0.1535, 0.9337], ["Ho", 0.4911, 0.3735, 0.8063], ["Ho", 0.9285, 0.5915, 0.6818], ["Ho", 0.3274, 0.4686, 0.7475], ["O", 0.275, 0.8084, 0.7799], ["Ho", 0.8337, 0.5163, 0.9306], ["O", 0.5066, 0.6592, 0.7669], ["Ho", 0.2517, 0.0142, 0.8127], ["O", 0.5287, 0.5595, 0.8358], ["O", 0.4959, 0.9807, 0.9588], ["O", 0.8308, 0.2572, 0.7143], ["O", 0.6791, 0.5091, 0.7774], ["O", 0.8739, 0.1954, 0.8287], ["O", 0.338, 0.1532, 0.6548], ["O", 0.1478, 0.9805, 0.7678], ["O", 0.8577, 0.8269, 0.8949], ["O", 0.6737, 0.3531, 0.8301], ["O", 0.3693, 0.2111, 0.8396], ["Hf", 0.0061, 0.0013, 0.7425], ["O", 0.3312, 0.1672, 0.9595], ["O", 0.0103, 0.1821, 0.9025], ["O", 0.6472, 0.6948, 0.7019], ["O", 0.5938, 0.9637, 0.7158], ["O", 0.1688, 0.8097, 0.9588], ["O", 0.854, 0.3243, 0.9085], ["O", 0.1635, 0.4916, 0.9055], ["O", 0.3698, 0.354, 0.8916], ["O", 0.7082, 0.8597, 0.9605], ["O", 0.3537, 0.6549, 0.715], ["O", 0.9907, 0.583, 0.7756], ["Ho", 0.5817, 0.7546, 0.8072], ["O", 0.1806, 0.9996, 0.8945], ["Ho", 0.6, 0.4787, 0.6841], ["Ho", 0.6801, 0.3417, 0.7482], ["O", 0.3382, 0.8137, 0.9097], ["O", 0.1439, 0.3763, 0.7124], ["O", 0.8191, 0.8817, 0.7652], ["O", 0.4745, 0.9772, 0.6583], ["O", 0.8794, 0.0161, 0.7104], ["Ho", 0.2819, 0.9656, 0.6798], ["Hf", 0.1725, 0.6591, 0.9312], ["Hf", 0.1915, 0.5402, 0.6845], ["O", 0.6042, 0.9522, 0.7843], ["O", 0.8005, 0.1649, 0.6531], ["O", 0.7654, 0.5179, 0.7173], ["O", 0.3106, 0.2977, 0.7767], ["O", 0.7992, 0.2662, 0.7717], ["Ho", 0.2698, 0.2729, 0.6794], ["O", 0.6587, 0.4648, 0.8994], ["Ho", 0.1084, 0.7697, 0.748], ["O", 0.0245, 0.6592, 0.9054], ["Ho", 0.1792, 0.1722, 0.8724], ["Ho", 0.9645, 0.3428, 0.8653], ["Ho", 0.7242, 0.6781, 0.7442], ["O", 0.096, 0.0667, 0.8293], ["O", 0.1545, 0.3578, 0.6562], ["O", 0.3119, 0.6548, 0.9609], ["O", 0.8013, 0.653, 0.6558]]}, "structure_after_r2scan": {"lattice_angstrom": [[9.567, 5.524, 0.0], [-9.567, 5.524, 0.0], [0.0, 0.0, 45.627]], "sites_fractional": [["Ga", 0.0004, 0.4982, 0.6169], ["Ga", 0.1537, 0.8273, 0.617], ["Ga", 0.0015, 0.0119, 0.6154], ["Ga", 0.164, 0.3384, 0.6152], ["Ga", 0.3323, 0.6684, 0.615], ["Ga", 0.3343, 0.1663, 0.6146], ["Ga", 0.4903, 0.4951, 0.6154], ["Ga", 0.6693, 0.8359, 0.6129], ["Ga", 0.4935, 0.996, 0.6171], ["Ga", 0.665, 0.334, 0.617], ["Ga", 0.8252, 0.6628, 0.6153], ["Ga", 0.8256, 0.1644, 0.6139], ["N", 0.1636, 0.6669, 0.602], ["N", 0.3252, 0.993, 0.6023], ["N", 0.1701, 0.1739, 0.6012], ["N", 0.329, 0.502, 0.6005], ["N", 0.4989, 0.8344, 0.6014], ["N", 0.5, 0.3334, 0.601], ["N", 0.6596, 0.6619, 0.601], ["N", 0.8339, 0.0038, 0.5995], ["N", 0.6574, 0.1644, 0.6015], ["N", 0.8344, 0.4999, 0.6023], ["N", 0.9925, 0.8356, 0.6024], ["N", 0.9957, 0.3327, 0.6012], ["Ga", 0.166, 0.6668, 0.5587], ["Ga", 0.3323, 0.9985, 0.5589], ["Ga", 0.1673, 0.168, 0.5583], ["Ga", 0.333, 0.5002, 0.558], ["Ga", 0.4996, 0.8339, 0.5583], ["Ga", 0.5006, 0.3335, 0.5584], ["Ga", 0.6656, 0.6654, 0.5582], ["Ga", 0.8341, 0.0009, 0.5575], ["Ga", 0.6646, 0.1663, 0.5586], ["Ga", 0.8336, 0.4996, 0.5589], ["Ga", 0.9991, 0.8339, 0.5589], ["Ga", 0.9997, 0.3337, 0.5583], ["N", 0.0, 0.5, 0.544], ["N", 0.1667, 0.8333, 0.544], ["N", 0.0, 0.0, 0.544], ["N", 0.1667, 0.3333, 0.544], ["N", 0.3333, 0.6667, 0.544], ["N", 0.3333, 0.1667, 0.544], ["N", 0.5, 0.5, 0.544], ["N", 0.6667, 0.8333, 0.544], ["N", 0.5, 0.0, 0.544], ["N", 0.6667, 0.3333, 0.544], ["N", 0.8333, 0.6667, 0.544], ["N", 0.8333, 0.1667, 0.544], ["Ga", 0.0, 0.5, 0.5011], ["Ga", 0.1667, 0.8333, 0.5011], ["Ga", 0.0, 0.0, 0.5011], ["Ga", 0.1667, 0.3333, 0.5011], ["Ga", 0.3333, 0.6667, 0.5011], ["Ga", 0.3333, 0.1667, 0.5011], ["Ga", 0.5, 0.5, 0.5011], ["Ga", 0.6667, 0.8333, 0.5011], ["Ga", 0.5, 0.0, 0.5011], ["Ga", 0.6667, 0.3333, 0.5011], ["Ga", 0.8333, 0.6667, 0.5011], ["Ga", 0.8333, 0.1667, 0.5011], ["N", 0.1667, 0.6667, 0.4871], ["N", 0.3333, 1.0, 0.4871], ["N", 0.1667, 0.1667, 0.4871], ["N", 0.3333, 0.5, 0.4871], ["N", 0.5, 0.8333, 0.4871], ["N", 0.5, 0.3333, 0.4871], ["N", 0.6667, 0.6667, 0.4871], ["N", 0.8333, 1.0, 0.4871], ["N", 0.6667, 0.1667, 0.4871], ["N", 0.8333, 0.5, 0.4871], ["N", 0.0, 0.8333, 0.4871], ["N", 1.0, 0.3333, 0.4871], ["Ga", 0.1667, 0.6667, 0.4442], ["Ga", 0.3333, 1.0, 0.4442], ["Ga", 0.1667, 0.1667, 0.4442], ["Ga", 0.3333, 0.5, 0.4442], ["Ga", 0.5, 0.8333, 0.4442], ["Ga", 0.5, 0.3333, 0.4442], ["Ga", 0.6667, 0.6667, 0.4442], ["Ga", 0.8333, 1.0, 0.4442], ["Ga", 0.6667, 0.1667, 0.4442], ["Ga", 0.8333, 0.5, 0.4442], ["Ga", 0.0, 0.8333, 0.4442], ["Ga", 1.0, 0.3333, 0.4442], ["N", 0.0, 0.5, 0.4301], ["N", 0.1667, 0.8333, 0.4301], ["N", 0.0, 0.0, 0.4301], ["N", 0.1667, 0.3333, 0.4301], ["N", 0.3333, 0.6667, 0.4301], ["N", 0.3333, 0.1667, 0.4301], ["N", 0.5, 0.5, 0.4301], ["N", 0.6667, 0.8333, 0.4301], ["N", 0.5, 0.0, 0.4301], ["N", 0.6667, 0.3333, 0.4301], ["N", 0.8333, 0.6667, 0.4301], ["N", 0.8333, 0.1667, 0.4301], ["Ga", 0.0, 0.5, 0.3872], ["Ga", 0.1667, 0.8333, 0.3872], ["Ga", 0.0, 0.0, 0.3872], ["Ga", 0.1667, 0.3333, 0.3872], ["Ga", 0.3333, 0.6667, 0.3872], ["Ga", 0.3333, 0.1667, 0.3872], ["Ga", 0.5, 0.5, 0.3872], ["Ga", 0.6667, 0.8333, 0.3872], ["Ga", 0.5, 0.0, 0.3872], ["Ga", 0.6667, 0.3333, 0.3872], ["Ga", 0.8333, 0.6667, 0.3872], ["Ga", 0.8333, 0.1667, 0.3872], ["N", 0.1667, 0.6667, 0.3732], ["N", 0.3333, 1.0, 0.3732], ["N", 0.1667, 0.1667, 0.3732], ["N", 0.3333, 0.5, 0.3732], ["N", 0.5, 0.8333, 0.3732], ["N", 0.5, 0.3333, 0.3732], ["N", 0.6667, 0.6667, 0.3732], ["N", 0.8333, 1.0, 0.3732], ["N", 0.6667, 0.1667, 0.3732], ["N", 0.8333, 0.5, 0.3732], ["N", 0.0, 0.8333, 0.3732], ["N", 1.0, 0.3333, 0.3732], ["H", 0.3333, 1.0, 0.3509], ["H", 0.1667, 0.1667, 0.3509], ["H", 0.3333, 0.5, 0.3509], ["H", 0.5, 0.8333, 0.3509], ["H", 0.6667, 0.6667, 0.3509], ["H", 0.6667, 0.1667, 0.3509], ["H", 0.8333, 0.5, 0.3509], ["H", 0.0, 0.8333, 0.3509], ["H", 1.0, 0.3333, 0.3509], ["Ga", 0.0038, 0.4982, 0.9985], ["Ga", 0.1699, 0.8285, 0.9983], ["Ga", 0.0056, 0.9999, 0.008], ["Ga", 0.1724, 0.334, 0.9996], ["Ga", 0.3333, 0.6639, 0.0005], ["Ga", 0.3374, 0.166, 0.9988], ["Ga", 0.5047, 0.5068, 0.998], ["Ga", 0.6774, 0.8357, 0.9998], ["Ga", 0.501, 0.9962, 0.9986], ["Ga", 0.67, 0.3339, 0.9981], ["Ga", 0.8343, 0.6639, 0.9973], ["Ga", 0.8413, 0.1678, 0.9986], ["N", 0.1671, 0.6638, 0.0141], ["N", 0.3345, 0.9978, 0.0133], ["N", 0.1726, 0.1675, 0.0145], ["N", 0.3368, 0.4994, 0.0141], ["N", 0.5054, 0.8314, 0.0132], ["N", 0.5035, 0.3365, 0.0124], ["N", 0.6719, 0.6677, 0.0139], ["N", 0.8393, 0.0031, 0.0147], ["N", 0.6713, 0.1657, 0.0123], ["N", 0.8375, 0.4981, 0.0131], ["N", 0.0038, 0.8311, 0.0133], ["N", 0.0042, 0.3333, 0.0136], ["Ga", 0.1663, 0.6658, 0.0567], ["Ga", 0.3335, 0.9996, 0.0561], ["Ga", 0.1697, 0.1691, 0.0576], ["Ga", 0.3344, 0.5002, 0.0566], ["Ga", 0.5005, 0.8332, 0.0562], ["Ga", 0.5011, 0.3346, 0.0558], ["Ga", 0.6671, 0.6662, 0.0563], ["Ga", 0.832, 0.0006, 0.0578], ["Ga", 0.6671, 0.1669, 0.0557], ["Ga", 0.8339, 0.4993, 0.0559], ["Ga", 0.0002, 0.8302, 0.057], ["Ga", 0.0004, 0.3339, 0.0563], ["N", 0.0, 0.5, 0.0709], ["N", 0.1667, 0.8333, 0.0709], ["N", 0.0, 0.0, 0.0709], ["N", 0.1667, 0.3333, 0.0709], ["N", 0.3333, 0.6667, 0.0709], ["N", 0.3333, 0.1667, 0.0709], ["N", 0.5, 0.5, 0.0709], ["N", 0.6667, 0.8333, 0.0709], ["N", 0.5, 0.0, 0.0709], ["N", 0.6667, 0.3333, 0.0709], ["N", 0.8333, 0.6667, 0.0709], ["N", 0.8333, 0.1667, 0.0709], ["Ga", 0.0, 0.5, 0.1138], ["Ga", 0.1667, 0.8333, 0.1138], ["Ga", 0.0, 0.0, 0.1138], ["Ga", 0.1667, 0.3333, 0.1138], ["Ga", 0.3333, 0.6667, 0.1138], ["Ga", 0.3333, 0.1667, 0.1138], ["Ga", 0.5, 0.5, 0.1138], ["Ga", 0.6667, 0.8333, 0.1138], ["Ga", 0.5, 0.0, 0.1138], ["Ga", 0.6667, 0.3333, 0.1138], ["Ga", 0.8333, 0.6667, 0.1138], ["Ga", 0.8333, 0.1667, 0.1138], ["N", 0.1667, 0.6667, 0.1279], ["N", 0.3333, 1.0, 0.1279], ["N", 0.1667, 0.1667, 0.1279], ["N", 0.3333, 0.5, 0.1279], ["N", 0.5, 0.8333, 0.1279], ["N", 0.5, 0.3333, 0.1279], ["N", 0.6667, 0.6667, 0.1279], ["N", 0.8333, 1.0, 0.1279], ["N", 0.6667, 0.1667, 0.1279], ["N", 0.8333, 0.5, 0.1279], ["N", 0.0, 0.8333, 0.1279], ["N", 1.0, 0.3333, 0.1279], ["Ga", 0.1667, 0.6667, 0.1708], ["Ga", 0.3333, 1.0, 0.1708], ["Ga", 0.1667, 0.1667, 0.1708], ["Ga", 0.3333, 0.5, 0.1708], ["Ga", 0.5, 0.8333, 0.1708], ["Ga", 0.5, 0.3333, 0.1708], ["Ga", 0.6667, 0.6667, 0.1708], ["Ga", 0.8333, 1.0, 0.1708], ["Ga", 0.6667, 0.1667, 0.1708], ["Ga", 0.8333, 0.5, 0.1708], ["Ga", 0.0, 0.8333, 0.1708], ["Ga", 1.0, 0.3333, 0.1708], ["N", 0.0, 0.5, 0.1848], ["N", 0.1667, 0.8333, 0.1848], ["N", 0.0, 0.0, 0.1848], ["N", 0.1667, 0.3333, 0.1848], ["N", 0.3333, 0.6667, 0.1848], ["N", 0.3333, 0.1667, 0.1848], ["N", 0.5, 0.5, 0.1848], ["N", 0.6667, 0.8333, 0.1848], ["N", 0.5, 0.0, 0.1848], ["N", 0.6667, 0.3333, 0.1848], ["N", 0.8333, 0.6667, 0.1848], ["N", 0.8333, 0.1667, 0.1848], ["Ga", 0.0, 0.5, 0.2277], ["Ga", 0.1667, 0.8333, 0.2277], ["Ga", 0.0, 0.0, 0.2277], ["Ga", 0.1667, 0.3333, 0.2277], ["Ga", 0.3333, 0.6667, 0.2277], ["Ga", 0.3333, 0.1667, 0.2277], ["Ga", 0.5, 0.5, 0.2277], ["Ga", 0.6667, 0.8333, 0.2277], ["Ga", 0.5, 0.0, 0.2277], ["Ga", 0.6667, 0.3333, 0.2277], ["Ga", 0.8333, 0.6667, 0.2277], ["Ga", 0.8333, 0.1667, 0.2277], ["N", 0.1667, 0.6667, 0.2417], ["N", 0.3333, 1.0, 0.2417], ["N", 0.1667, 0.1667, 0.2417], ["N", 0.3333, 0.5, 0.2417], ["N", 0.5, 0.8333, 0.2417], ["N", 0.5, 0.3333, 0.2417], ["N", 0.6667, 0.6667, 0.2417], ["N", 0.8333, 1.0, 0.2417], ["N", 0.6667, 0.1667, 0.2417], ["N", 0.8333, 0.5, 0.2417], ["N", 0.0, 0.8333, 0.2417], ["N", 1.0, 0.3333, 0.2417], ["H", 0.3333, 1.0, 0.2641], ["H", 0.1667, 0.1667, 0.2641], ["H", 0.3333, 0.5, 0.2641], ["H", 0.5, 0.8333, 0.2641], ["H", 0.6667, 0.6667, 0.2641], ["H", 0.6667, 0.1667, 0.2641], ["H", 0.8333, 0.5, 0.2641], ["H", 0.0, 0.8333, 0.2641], ["H", 1.0, 0.3333, 0.2641], ["O", 0.3144, 0.9141, 0.7248], ["O", 0.6646, 0.9678, 0.9072], ["Ho", 0.8577, 0.5377, 0.8138], ["Ho", 0.6514, 0.1616, 0.6834], ["O", 0.188, 0.0938, 0.711], ["Ho", 0.197, 0.6465, 0.8133], ["O", 0.1641, 0.3177, 0.9603], ["Ho", 0.6768, 0.1495, 0.8109], ["O", 0.8511, 0.6841, 0.8422], ["O", 0.5111, 0.1908, 0.7799], ["O", 0.4062, 0.7139, 0.8364], ["Ho", 0.5306, 0.7883, 0.6832], ["O", 0.1195, 0.8094, 0.6584], ["O", 0.0892, 0.5936, 0.7159], ["O", 0.0078, 0.1656, 0.7599], ["O", 0.8419, 0.6556, 0.9586], ["O", 0.0263, 0.5073, 0.6583], ["O", 0.6687, 0.3414, 0.6575], ["O", 0.5548, 0.0657, 0.8512], ["Ho", 0.0368, 0.7983, 0.8722], ["O", 0.178, 0.4569, 0.7813], ["O", 0.6682, 0.3323, 0.9572], ["O", 0.4266, 0.3799, 0.7171], ["O", 0.1667, 0.3466, 0.8479], ["O", 0.5272, 0.6873, 0.8915], ["Ho", 0.7784, 0.0614, 0.7479], ["O", 0.9629, 0.8014, 0.72], ["Ho", 0.0124, 0.4079, 0.75], ["Ho", 0.3586, 0.1595, 0.744], ["Ho", 0.3136, 0.9928, 0.9312], ["O", 0.5062, 0.531, 0.9574], ["O", 0.5018, 0.1598, 0.9109], ["O", 0.8607, 0.1653, 0.9575], ["Ho", 0.4422, 0.8354, 0.7484], ["O", 0.4537, 0.4629, 0.655], ["O", 0.3388, 0.6696, 0.656], ["O", 0.0077, 0.049, 0.6553], ["Ho", 0.8602, 0.8546, 0.6778], ["Ho", 0.4937, 0.8764, 0.8748], ["O", 0.0105, 0.5138, 0.8394], ["O", 0.5375, 0.2132, 0.715], ["Ho", 0.0828, 0.2301, 0.8059], ["Ho", 0.6897, 0.635, 0.874], ["O", 0.1784, 0.8203, 0.8356], ["Ho", 0.9654, 0.2004, 0.683], ["Hf", 0.0335, 0.3208, 0.9325], ["O", 0.6943, 0.8495, 0.6524], ["O", 0.016, 0.4891, 0.9566], ["Ho", 0.517, 0.7258, 0.938], ["Ho", 0.4815, 0.3499, 0.9328], ["Ho", 0.3521, 0.5135, 0.8684], ["Ho", 0.8488, 0.9678, 0.9214], ["Ho", 0.5487, 0.2524, 0.8685], ["Ho", 0.6703, 0.1462, 0.9332], ["Ho", 0.5022, 0.3681, 0.806], ["Ho", 0.9503, 0.6169, 0.6848], ["Ho", 0.3351, 0.4665, 0.7479], ["O", 0.2863, 0.8044, 0.7799], ["Ho", 0.84, 0.5091, 0.9297], ["O", 0.5148, 0.6546, 0.7668], ["Ho", 0.2533, 0.0105, 0.8128], ["O", 0.5349, 0.5538, 0.8351], ["O", 0.4964, 0.9912, 0.9588], ["O", 0.8378, 0.2512, 0.7149], ["O", 0.6888, 0.5032, 0.7773], ["O", 0.8838, 0.1945, 0.8278], ["O", 0.3351, 0.1553, 0.6549], ["O", 0.158, 0.9789, 0.7677], ["O", 0.857, 0.8201, 0.8937], ["O", 0.682, 0.3458, 0.8295], ["O", 0.3787, 0.2045, 0.8395], ["Hf", 0.0167, 0.9993, 0.7418], ["O", 0.3349, 0.165, 0.9587], ["O", 0.0155, 0.1751, 0.9022], ["O", 0.6558, 0.6944, 0.7023], ["O", 0.6031, 0.9599, 0.7156], ["O", 0.1752, 0.8078, 0.9583], ["O", 0.8586, 0.3184, 0.9078], ["O", 0.171, 0.4884, 0.9052], ["O", 0.3766, 0.3503, 0.8909], ["O", 0.7103, 0.8539, 0.9599], ["O", 0.361, 0.6521, 0.7157], ["O", 0.0046, 0.5824, 0.7764], ["Ho", 0.581, 0.7472, 0.8072], ["O", 0.1832, 0.9944, 0.8945], ["Ho", 0.6111, 0.4746, 0.6841], ["Ho", 0.69, 0.3381, 0.748], ["O", 0.3407, 0.8136, 0.9083], ["O", 0.1521, 0.3752, 0.713], ["O", 0.8297, 0.8776, 0.7635], ["O", 0.4783, 0.9812, 0.6587], ["O", 0.8892, 0.0151, 0.7103], ["Ho", 0.2909, 0.9745, 0.6809], ["Hf", 0.1801, 0.6579, 0.9304], ["Hf", 0.1957, 0.5398, 0.6852], ["O", 0.6141, 0.9482, 0.7841], ["O", 0.8087, 0.167, 0.6536], ["O", 0.7748, 0.5167, 0.7174], ["O", 0.3229, 0.2967, 0.7767], ["O", 0.8089, 0.2636, 0.7718], ["Ho", 0.2807, 0.2814, 0.6804], ["O", 0.6658, 0.4578, 0.8985], ["Ho", 0.1219, 0.7703, 0.749], ["O", 0.0287, 0.6546, 0.905], ["Ho", 0.1867, 0.1679, 0.8723], ["Ho", 0.972, 0.3372, 0.8647], ["Ho", 0.7313, 0.6724, 0.7442], ["O", 0.1037, 0.066, 0.8292], ["O", 0.1584, 0.3578, 0.6566], ["O", 0.3234, 0.657, 0.9602], ["O", 0.8079, 0.6493, 0.6565]]}, "definitions": "The barrier for holes is the channel's valence edge less the insulator's, and that for electrons is the insulator's conduction edge less the channel's. By our own rule, the glass's valence edge passes over one filled level for every 20 anions, which in oxides usually puts it 0.2 to 0.7 eV under the highest, and with nitrogen can put it further. Its conduction edge passes over up to as many empty levels that are spread over fewer than ten atoms.", "run_times": ["r²SCAN and HSE06 on the channel's crystal in our DFT code (4 atoms): 11 s on 16 vCPUs (Intel Xeon).", "melt, quench and vibrations of the glass with PET-MAD, 6 runs (97 atoms): 1,953 to 2,037 s each on 4 vCPUs (AMD EPYC).", "r²SCAN relaxation of the glass in our DFT code, 6 runs (97 atoms): 180 to 1,011 s each on 16 vCPUs (Intel Xeon).", "levels of the glass in our DFT code, once with HSE06 and twice with dielectric-dependent PBE0, 6 runs (97 atoms): 402 to 570 s each on 16 vCPUs (Intel Xeon).", "melt and quench of the insulator on the channel with PET-MAD, 10 runs (279 atoms): 588 to 1,548 s each on 16 vCPUs (AMD EPYC, Intel Xeon).", "r²SCAN relaxation of the stack in our DFT code, 10 runs (369 atoms): 468 to 1,016 s each on 16 vCPUs (Intel Xeon)."]}